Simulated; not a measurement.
{"formula": "Ce2PoO6", "space_group": "P-3m1", "property": "band gap", "method": {"name": "HSE06, without phonons or spin–orbit coupling, but for the values that name the coupling", "program": "dft", "known_error": "In our three tests on gaps that end in an empty f level, HSE06 without spin–orbit coupling lay 0 to 1.1 eV above the measured optical gap."}, "notes": ["The change that spin–orbit coupling makes to the gap is from HSE06 made self-consistent with it.", "The remaining notes are on the crystal's structure and ground state.", "Nearly all the compounds of Po from which the hull is built are copies of like elements' compounds, so a missing competing phase is likelier than usual."], "values": {"band_gap_eV": 2.93, "gap_type": "direct", "valence_top_at": "M", "conduction_bottom_at": "M", "least_direct_gap_eV": 2.93, "band_gap_with_spin_orbit_eV": 2.81, "least_direct_gap_with_spin_orbit_eV": 2.81}, "structure": {"cell": {"a": 3.85, "c": 9.405}, "sites": [["Ce", "2d", "1/3", "2/3", 0.3333], ["Po", "1a", 0, 0, 0], ["O", "2c", 0, 0, 0.2486], ["O", "2d", "1/3", "2/3", 0.0814], ["O", "2d", "1/3", "2/3", 0.5835]], "relaxed_in": "r²SCAN", "starting_structure": "a guess, made by putting other elements into another crystal's structure, with its cell estimated from like compounds, by learned potentials and a fit to DFT's volumes"}, "ground_state": {"method": "r²SCAN", "program": "dft", "energy_above_hull_meV_per_atom": 23, "band_gap_eV": 1.8, "band_gap_with_spin_orbit_eV": 1.69, "magnetic_order": "none"}, "notes_on_the_results": {"notes": ["The conduction bands are as low at L, to within 0.01 eV."]}, "run_times": {"this_property": ["HSE06 single point with band energies, 2 runs (9 atoms, bands at 1 k-point): 17 s (36 k-points) and 21 s (72 k-points) on 16 vCPUs (Intel Xeon).", "HSE06+SOC single point with band energies (9 atoms, 36 k-points, bands at 1 k-point): 4.7 min on 16 vCPUs (Intel Xeon).", "Together these used 85 vCPU-minutes."]}}